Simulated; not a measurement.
{"property": "formation energy and charge levels of a defect in a 2D semiconductor or insulator", "host": "monolayer MoS₂ (2H)", "formula": "MoS2", "defect": "Bi on a site of S", "symbol": "Bi_S", "series": ["Atoms on a site of S, in monolayer MoS₂, with what is put in changing", "Monolayers with Bi on the site of an anion, with the host changing"], "method": "Plane-wave PAW DFT in our DFT code, on a free-standing monolayer that repeats only in its plane, with no symmetry and no vibrations. r²SCAN+rVV10 made 61 rough relaxations in a cell of 48 sites at one k-point, from different sites, remade bonds, random moves and net spins, and from the lowest neutral shapes among 120 relaxations in the learned potential PET-MAD and in another. r²SCAN+rVV10 relaxed the lowest few at each charge in the main cell of 108 sites at Γ, and HSE06, which has no dispersion here, relaxed the lowest few of those, and each charge's shape at the next. r²SCAN+rVV10 also tried HSE06's lowest. rev-vdW-DF2 relaxed only r²SCAN+rVV10's lowest, or failing that HSE06's. Each of these three functionals has its own lattice, which is held. Forces were brought under 0.025 eV/Å. The charges from −2 to +2 were tried. The screened hybrid is a single point on HSE06's structure. It is r²SCAN with a share of exact exchange that follows the sheet's calculated screening, from 6% at short range to 100% at long range. Spin–orbit coupling is only in the values that name it, which are single points with any moment along the normal. Each listed charge's lowest state in the main cell was tested by our DFT code's search for lower electronic states. A charged cell is corrected to a lone defect by our own form of the dielectric-slab correction (after Komsa and others, Phys. Rev. X 4, 031044), with r²SCAN+rVV10's static polarisabilities and the far atoms' potentials.", "lab_check_and_known_error": "This kind missed its lab check for levels, sites and ionisation energies, and passed it for the type of doping. The levels were measured by tunnelling in Mo and W dichalcogenides on substrates, while these sheets are free, and are themselves uncertain by 0.1 to 0.35 eV. With spin–orbit shifts added, HSE06's one-electron levels missed 21 measured depths by 0.30 eV on average (14% of the gap, against a mark of 10%), mostly by being shallower, and ordered 87% of clearly different pairs rightly. Its charge transition levels missed 12 by 0.29 eV (15%), the screened hybrid's by 0.27 (14%), and both ordered only 55% rightly. HSE06 had the measured type of doping in 24 of 26 cases, and the site, shape or spin in 10 of 14, some of them measured on thicker crystals, and two hosts' ionisation energies missed by 3% on average. Before doubtful measurements were set aside those were 25 of 29, 10 of 15 and, for three hosts, 6%. No formation energy was checked against a measurement. In r²SCAN+rVV10, and mostly in Mo and W dichalcogenides, a cell about twice as large moved formation energies and levels by 0.02 eV on average (under 1% of the mean energy or gap), though a shallow carrier's can move by 0.2. In that functional VASP repeated 49 formation energies to 0.02 eV on average (0.7% of their mean size), and 99 levels to under 0.01 eV (0.3% of the gap). In 59 cases from across this kind, a search with three times the starts found an HSE06 state that was over 0.1 eV lower (4% of a typical gap) at 10 of 195 charges, by up to 0.85 eV, though at none in a Mo or W dichalcogenide.", "definitions": "A defect counts as named while its guests stay near their sites and no other atom leaves its own by most of a bond. Other defects of the same atoms, such as swaps, weren't searched in full. Charge transition levels are thermodynamic, between the lowest shapes and spins found at each charge, and include the weakly screened energy of charging a sheet in vacuum. Of the band gaps, only the screened hybrid's and G₀W₀'s have that energy too, so a level just beyond another method's edge (a negative depth) can be inside a free sheet's gap. The screened hybrid's depths can be a few tenths of an eV too large, as its gap is mostly wider than G₀W₀'s and lacks spin–orbit coupling. A substrate or a dielectric would narrow the gap, and make donors and acceptors shallower. A carrier spreads over the cell if its mean weight on the outer half of the atoms is over 60% of that on all. A charge that is only such a carrier isn't counted, and a method that doesn't hold a charge has no value for its levels. A defect that is positive at mid-gap acts as a donor, and one that is negative as an acceptor, while a neutral one may still be a deep trap. There two charges are given where a level lies within 0.1 eV, and a neutral defect's spread carrier counts as given up. The screening length is 2π times the in-plane polarisability. One-electron levels are Kohn–Sham eigenvalues above that method's valence band, aligned by the far atoms with no charge correction. They're among the ten bands on either side of the last filled one, less those that spread over the cell. Without spin or spin–orbit coupling each holds two electrons. HSE06's solid reservoirs have r²SCAN+rVV10's cells, which are scaled to its own minimum unless they hold layers, chains or molecules. In a limit that is rich in one of the host's elements, the monolayer sets the other's, and no further compound is considered. A method in which the monolayer is unstable against its elements has no such limits. Heights count from the bent sheet, and nearest atoms are in Å from the defect's middle, with z along the normal. Moments are Hirshfeld's. A small v is a vacancy.", "notes": ["Bi_S(+1) ended with other moments in r²SCAN+rVV10 with spin–orbit coupling than it started with.", "In HSE06 the level to the charge +2 lies well inside the valence band, and isn't listed.", "At the charge -2, r²SCAN+rVV10 didn't hold a further electron at the defect."], "host_values": {"lattice_constants_Å": {"HSE06": [3.15], "r²SCAN+rVV10": [3.172], "rev-vdW-DF2": [3.17]}, "bonds_in_HSE06_Å": {"Mo–S": [2.39]}, "band_gap_eV": {"HSE06": 2.22, "screened hybrid": 2.75, "r²SCAN+rVV10": 1.77, "rev-vdW-DF2": 1.73, "r²SCAN+rVV10 with spin–orbit coupling": 1.73, "G₀W₀ from r²SCAN, on HSE06's structure": 2.49}, "valence_band_from_the_vacuum_eV": {"HSE06": -6.38, "screened hybrid": -6.66, "r²SCAN+rVV10": -6.16, "rev-vdW-DF2": -6.16, "r²SCAN+rVV10 with spin–orbit coupling": -6.12}, "static_screening_length_in_r²SCAN+rVV10_Å": 42.2, "formation_energy_eV_per_formula_unit": {"HSE06": -2.92, "r²SCAN+rVV10": -2.78, "rev-vdW-DF2": -2.68}}, "formation_energy_when_neutral_eV": {"from solid Bi (R-3m) and α-S": {"HSE06": 2.59, "r²SCAN+rVV10": 2.6, "rev-vdW-DF2": 2.51}, "on the two limits": "They are lower bounds, since a guest's own compounds with the host's elements may form first, which can raise them by several eV.", "Mo-rich, with Bi from solid Bi (R-3m)": {"HSE06": 1.13, "r²SCAN+rVV10": 1.21, "rev-vdW-DF2": 1.17}, "S-rich, with Bi from solid Bi (R-3m)": {"HSE06": 2.59, "r²SCAN+rVV10": 2.6, "rev-vdW-DF2": 2.51}}, "charge_with_the_Fermi_level_at_mid_gap": {"HSE06": "0 or -1", "screened hybrid": "0 or -1", "r²SCAN+rVV10": "0 or -1", "rev-vdW-DF2": "0 or -1"}, "charges_stable_within_the_gap": {"HSE06": [1, 0, -1], "screened hybrid": [1, 0, -1]}, "charge_transition_levels": [{"transition": "(+1/0)", "from_the_vacuum_eV": {"HSE06": -6.2, "screened hybrid": -6.18, "r²SCAN+rVV10": -6.2, "rev-vdW-DF2": -6.23, "r²SCAN+rVV10 with spin–orbit coupling": -6.18}, "above_the_valence_band_eV": {"HSE06": 0.17, "screened hybrid": 0.48, "r²SCAN+rVV10": -0.04, "rev-vdW-DF2": -0.07, "r²SCAN+rVV10 with spin–orbit coupling": -0.06}, "below_the_conduction_band_eV": {"HSE06": 2.05, "screened hybrid": 2.27, "r²SCAN+rVV10": 1.81, "rev-vdW-DF2": 1.8, "r²SCAN+rVV10 with spin–orbit coupling": 1.79}}, {"transition": "(0/-1)", "from_the_vacuum_eV": {"HSE06": -5.28, "screened hybrid": -5.25, "r²SCAN+rVV10": -5.28, "rev-vdW-DF2": -5.31, "r²SCAN+rVV10 with spin–orbit coupling": -5.19}, "above_the_valence_band_eV": {"HSE06": 1.1, "screened hybrid": 1.41, "r²SCAN+rVV10": 0.88, "rev-vdW-DF2": 0.85, "r²SCAN+rVV10 with spin–orbit coupling": 0.94}, "below_the_conduction_band_eV": {"HSE06": 1.12, "screened hybrid": 1.34, "r²SCAN+rVV10": 0.89, "rev-vdW-DF2": 0.88, "r²SCAN+rVV10 with spin–orbit coupling": 0.79}}], "agreement_of_the_methods": "HSE06, r²SCAN+rVV10 and rev-vdW-DF2 agree on the sign of the formation energy from the elements, and span 0.09 eV, or 3% of the largest. HSE06, screened hybrid, r²SCAN+rVV10 and rev-vdW-DF2 agree on its charge at mid-gap, though a level lies close to there. From the vacuum, the 4 functionals' (+1/0) levels span 0.05 eV, or 2% of HSE06's gap. From the vacuum, the 4 functionals' (0/-1) levels span 0.06 eV, or 3% of HSE06's gap.", "states": [{"charge": 1, "method": "HSE06", "net_spin_μB": 2, "structure": "One Bi lies 0.72 Å outwards from a site of S, with 3 Mo at 2.92 Å.", "largest_moments_μB": ["Bi 0.47", "Mo 0.30", "Mo 0.30", "Mo 0.30"], "Bader_charges_e": ["Bi +0.55"], "one_electron_levels_in_the_gap_eV": {"HSE06": ["0.78 (×2): down, empty, 48% on Mo, 29% on S, 23% on Bi"], "r²SCAN+rVV10 with spin–orbit coupling": ["0.29 (×2): empty"]}, "charge_correction_eV": 0.83, "nearest_atoms": ["Bi 0.00 0.00 2.26", "Mo 0.00 -1.81 -0.03", "Mo -1.57 0.91 -0.03", "Mo 1.57 0.91 -0.03", "S 0.00 0.00 -1.56", "S 1.57 -2.71 1.54", "S 3.13 -0.01 1.54", "S 1.56 2.72 1.54", "S -3.13 -0.01 1.54", "S -1.57 -2.71 1.54", "S -1.56 2.72 1.54"], "next_states_found": [{"higher_by_eV": {"HSE06": 0.09}, "net_spin_μB": 0, "structure": "One Bi lies 0.72 Å outwards from a site of S, with 3 Mo at 2.92 (×2) and 2.94 Å. Its moments are opposed (a broken-symmetry state), so this isn't a true gap between multiplets."}]}, {"charge": 0, "method": "HSE06", "net_spin_μB": 1, "structure": "One Bi lies 0.64 Å outwards from a site of S, with 3 Mo at 2.84 and 2.88 (×2) Å.", "largest_moments_μB": ["Mo 0.33", "Mo 0.21", "Bi 0.21"], "Bader_charges_e": ["Bi +0.40"], "one_electron_levels_in_the_gap_eV": {"HSE06": ["0.14: up, filled, 56% on Mo, 30% on S, 15% on Bi", "0.18: up, filled, 54% on Mo, 29% on S, 17% on Bi", "0.28: down, filled, 52% on Mo, 29% on S, 19% on Bi", "0.99: down, empty, 49% on Mo, 28% on S, 23% on Bi"], "r²SCAN+rVV10 with spin–orbit coupling": ["0.03: filled", "0.19: filled", "0.27: filled", "0.60: empty"]}, "nearest_atoms": ["Bi 0.00 0.00 2.20", "Mo 0.06 -1.85 -0.01", "Mo 1.63 0.84 0.00", "Mo -1.59 0.89 0.02", "S 0.02 -0.02 -1.50", "S -1.54 -2.72 1.55", "S 1.59 2.67 1.56", "S 1.63 -2.75 1.55", "S -1.57 2.71 1.56", "S 3.20 -0.05 1.55", "S -3.17 -0.02 1.56"]}, {"charge": -1, "method": "HSE06", "net_spin_μB": 0, "structure": "One Bi lies 0.57 Å outwards from a site of S, with 3 Mo at 2.82 Å.", "Bader_charges_e": ["Bi +0.25"], "one_electron_levels_in_the_gap_eV": {"HSE06": ["0.46 (×2): filled, 52% on Mo, 29% on S, 19% on Bi"], "r²SCAN+rVV10 with spin–orbit coupling": ["0.02 (×2): filled", "0.33 (×2): filled", "0.59 (×2): filled"]}, "charge_correction_eV": 0.73, "nearest_atoms": ["Bi 0.00 0.00 2.15", "Mo -1.61 0.93 0.04", "Mo 0.00 -1.86 0.04", "Mo 1.61 0.93 0.04", "S 0.00 0.00 -1.44", "S 1.59 2.75 1.58", "S -3.18 0.00 1.58", "S -1.59 2.75 1.58", "S 1.59 -2.75 1.57", "S 3.18 0.00 1.58", "S -1.59 -2.75 1.58"]}], "run_times": ["r²SCAN+rVV10 single point in our DFT code (48 atoms): 16 s on 4 vCPUs (AMD EPYC).", "r²SCAN+rVV10 rough relaxations of the search, up to eight in turn, in our DFT code, 15 runs (48 atoms): 46 to 1,320 s each on 4 vCPUs (AMD EPYC, Intel Xeon).", "relaxations with a learned potential, and not DFT (48 atoms): 4 s on one shared H100.", "relaxations with the learned potential PET-MAD, and not DFT (48 atoms): 76 s on 16 vCPUs (AMD EPYC).", "r²SCAN+rVV10 single point in our DFT code, 6 runs (108 atoms): 25 to 93 s each on 16 vCPUs (AMD EPYC).", "r²SCAN+rVV10 relaxation in our DFT code, 7 runs (108 atoms): 50 to 192 s each on 16 vCPUs (AMD EPYC, Intel Xeon).", "HSE06 single point in our DFT code (108 atoms): 13 s on one H200.", "HSE06 relaxation in our DFT code, 4 runs (108 atoms): 111 to 247 s each on 16 vCPUs (AMD EPYC, Intel Xeon).", "HSE06 relaxation in our DFT code, 2 runs (108 atoms): 17 s each on one H200.", "HSE06 search for a lower electronic state in our DFT code, 4 runs (108 atoms): 33 to 35 s each on one H200.", "r²SCAN+rVV10 search for a lower electronic state in our DFT code, 5 runs (108 atoms): 217 to 629 s each on 16 vCPUs (AMD EPYC).", "screened hybrid single point in our DFT code (108 atoms): 22 s on one H200.", "screened hybrid single point with a search for a lower electronic state in our DFT code, 4 runs (108 atoms): 28 to 81 s each on one H200.", "rev-vdW-DF2 single point in our DFT code (108 atoms): 21 s on 16 vCPUs (AMD EPYC).", "rev-vdW-DF2 relaxation with a search for a lower electronic state in our DFT code, 4 runs (108 atoms): 58 to 191 s each on 16 vCPUs (AMD EPYC).", "r²SCAN+rVV10 spin–orbit single point in our DFT code (108 atoms): 10 s on one H200.", "r²SCAN+rVV10 spin–orbit single point with a search for a lower electronic state in our DFT code, 4 runs (108 atoms): 14 to 82 s each on one H200."]}